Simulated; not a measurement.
{"formula": "AgCuCdSiS4", "space_group": "I-4", "property": "piezoelectric response", "method": {"name": "r²SCAN, from the Berry phases and stresses of strained cells, the Born charges and the vibrations at Γ, at 0 K", "program": "dft", "known_error": "In our tests of r²SCAN on three crystals like wurtzite, d₃₃ was 2 to 20% from the measured one, and a soft crystal's coefficients, or those whose electrons' and atoms' parts largely cancel, can be much further off."}, "notes": ["The coefficients are the independent ones of one domain, in Voigt's notation, with x along a and y in the plane of a and b. e is for a held strain, and d for a free crystal.", "The remaining notes are on the crystal's structure and ground state.", "r²SCAN puts Cu's and Ag's filled d levels too high, so such a compound's gap is typically 0.6 to 1.1 eV too narrow, and can close."], "values": {"largest_longitudinal_e_C_per_m2": 0.34, "largest_longitudinal_d_pC_per_N": 5.6, "largest_shear_d_pC_per_N": 10.7, "size_of_hydrostatic_d_pC_per_N": 0.0, "largest_longitudinal_g_mV_m_per_N": 64.2, "largest_thickness_coupling_k2_percent": 1.2, "largest_shear_thickness_coupling_k2_percent": 3.8, "largest_clamped_film_e31f_C_per_m2": 0.35, "largest_harvesting_figure_GPa": 1.4, "e_C_per_m2": {"e14": 0.32, "e15": -0.05, "e31": -0.01, "e36": 0.24}, "d_pC_per_N": {"d14": 10.6, "d15": -1.6, "d31": -0.2, "d36": 7.4}, "elastic_constants_GPa": {"C11": 97.9, "C12": 66.7, "C13": 61.6, "C33": 85.5, "C44": 29.8, "C66": 32.0, "C16": -1.0}}, "structure": {"cell": {"a": 5.555, "c": 10.663}, "sites": [["Ag", "2a", 0, 0, 0], ["Cu", "2b", 0, 0, 0.5], ["Cd", "2c", 0, 0.5, 0.25], ["Si", "2d", 0, 0.5, 0.75], ["S", "8g", 0.1992, 0.2644, 0.6291]], "relaxed_in": "r²SCAN", "starting_structure": "a calculated one from the Open Quantum Materials Database"}, "ground_state": {"method": "r²SCAN", "program": "dft", "energy_above_hull_meV_per_atom": 11, "magnetic_order": "none"}, "notes_on_the_results": {"notes": ["The longitudinal e is largest in size along (x, y, z) = (0.54, 0.61, 0.58), at +0.34 C/m². Of that, −0.65 comes from the electrons with the atoms held, and +0.99 from the atoms' shifts.", "A plate's most nearly longitudinal thickness vibration has a coupling k² of up to 1.2%, with the plate's normal along (x, y, z) = (0.52, 0.60, 0.61). Along it, the static permittivity with the cell held is 9.4, and the stiffness against stretching is 114 GPa. A shear thickness vibration's k² is up to 3.8%, with the normal along (x, y, z) = (0.65, 0.76, 0.00). Its motion is along (x, y, z) = (0.00, 0.00, 1.00), with an e of 0.32 C/m² in size and a stiffness at zero field of 29.8 GPa. The static permittivity along that normal is 9.9.", "In a film that its substrate holds in the plane, the transverse coefficient e₃₁,f, which is the charge on its faces for a stretch in the plane, is up to 0.35 C/m² in size, with the film's normal along (x, y, z) = (0.57, 0.57, 0.58). With that normal, e₃₁,f is −0.35 C/m² for a stretch along (x, y, z) = (−0.09, −0.66, 0.74), against −0.30 for one across that. Of the −0.35, +0.65 comes from the electrons with the atoms held, and −1.00 from the atoms' shifts. The harvesting figure e₃₁,f²/ε is up to 1.4 GPa, with the normal along (x, y, z) = (0.57, 0.57, 0.59), where the film's relative permittivity is 9.6.", "In size, the largest longitudinal d is 5.6 pC/N, along (x, y, z) = (0.54, 0.61, 0.58). The largest voltage coefficient g of a plate with electrodes on its faces, which is d over the free crystal's permittivity, both along its normal, is 64.2 mV m/N, along (x, y, z) = (0.53, 0.60, 0.60). The largest shear coefficient of any cut is 10.7 pC/N in size, with the field along (x, y, z) = (0.65, 0.76, 0.00), and the shear in a plane that contains the field. The crystal isn't polar, so an equal pressure on all sides gives no polarisation."]}, "run_times": {"this_property": ["r²SCAN DFPT Γ-point phonons, permittivity and Born charges with their ground state (8 atoms, 128 k-points, 128-point k-mesh for the density and further k-points of its own for the field's response): 43 s on 16 vCPUs (AMD EPYC).", "r²SCAN single point with Berry-phase polarisation, 5 runs (8 atoms, 6×6×6 k-mesh): 25 to 63 s each on 4 vCPUs (AMD EPYC), summing to 3.9 min.", "Together these used 27 vCPU-minutes."]}}